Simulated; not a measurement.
{"formula": "Sr6In2N", "space_group": "Fm-3m", "property": "magnetic moments under pressure", "method": {"name": "r²SCAN, from cells of slightly less and more volume with the shape and atoms relaxed, at 0 K", "program": "dft", "known_error": "In our tests of r²SCAN on three strongly magnetic metals, the net moment's fall with pressure was within 12% of the measured one in two of them, but three times too small in YFe₂, and in 29 crystals whose d ln m/d ln V was 1 or more, another meta-GGA found no magnetic order in half, and typically differed by a factor of two in the rest."}, "notes": ["The remaining notes are on the crystal's structure and ground state.", "r²SCAN can give a metal moments that are too large, or that the real one lacks, and can choose the wrong order."], "values": {"log_moment_slope_with_log_volume": 0.16, "hydrostatic_bulk_modulus_GPa": 26.3}, "structure": {"cell": {"a": 10.749}, "sites": [["Sr", "24e", 0.2374, 0, 0], ["In", "8c", 0.25, 0.25, 0.25], ["N", "4a", 0, 0, 0]], "relaxed_in": "r²SCAN", "starting_structure": "a calculated one from the Alexandria database"}, "ground_state": {"method": "r²SCAN", "program": "dft", "energy_above_hull_meV_per_atom": 0, "magnetic_order": "ferromagnetic"}, "notes_on_the_results": {"notes": ["With 2% less and more volume (steps of 0.02 in ln V), and the shape and atoms relaxed, in the same magnetic order, the pressure changes by +0.55 and −0.50 GPa, which is a bulk modulus of 26.3 GPa.", "The integral of the spin density's size, which is 0.29 μB per atom, changes by −0.30% when squeezed and by +0.33% when stretched, so d ln m/d ln V is 0.16. The net moment changes by −0.009 and +0.010 μB per formula unit."]}, "run_times": {"this_property": ["r²SCAN relaxation in a fixed cell, 3 runs (9 atoms, 7×7×7 k-mesh, spin-polarised): from 12 s (1 step) to 15 s (3 steps) on 16 vCPUs (AMD EPYC), summing to 41 s."]}}